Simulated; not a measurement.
{"formula": "V2Fe2Co2GaAl", "space_group": "P-4m2", "property": "magnetic ground state among collinear orders", "method": {"name": "r²SCAN", "program": "dft", "known_error": "On metals of V to Ni other than oxides and halides in our tests, it told rightly whether a magnet has a net moment or is an antiferromagnet in 82 of 96, made strong magnets' net moments 14% too large on average, and gave moments to 13 of 22 that have no magnetic order. Its competing phases and elements may have used any of our builds. Put on one zero, their energies agreed within 0.13 meV per atom in nine of ten, but about one magnetic run in fifty ended in another state."}, "notes": ["The moments are spins alone, and a site's is that within a sphere whose radius is about 0.4 of its atom's shortest bond.", "r²SCAN puts the magnetic metals Cr, Fe and Co too low in energy beside many of their compounds, so one that has been made can seem unstable, most of all where that element is among its competing phases.", "Plain r²SCAN's moments in the antiferromagnetic metals that we tested were about right where the measured ones are large, but 1 to 2 μB too high where those are about 2 μB or less. Plain r²SCAN also gives moments, small or large, to many metals that have no magnetic order."], "caution": "Some of these results are doubtful; see the notes after them.", "structure": {"cell": {"a": 4.033, "c": 5.81}, "sites": [["V", "1a", 0, 0, 0], ["V", "1c", 0.5, 0.5, 0.5], ["Fe", "2g", 0, 0.5, 0.2506], ["Co", "2g", 0, 0.5, 0.7487], ["Ga", "1b", 0.5, 0.5, 0], ["Al", "1d", 0, 0, 0.5]], "relaxed_in": "r²SCAN", "starting_structure": "a calculated one from the Open Quantum Materials Database"}, "values": {"magnetic_order": "antiferromagnetic", "kind_of_order_is_decided_in_this_method": true, "net_moment_μB_per_formula_unit": 0.0, "site_moments_μB": {"Fe": [1.66, -1.66], "Co": [1.29, -1.29]}, "list_of_orders": [{"order": "the ground state's order (spins opposed in half of the Co–Fe pairs at 2.85 Å and none at 2.89 Å)", "energy_meV_per_magnetic_atom": -97}, {"order": "spins opposed in none of the Co–Fe pairs at 2.85 Å and all at 2.89 Å", "energy_meV_per_magnetic_atom": -78}, {"order": "spins opposed in all of the Co–Fe pairs at 2.85 Å and none at 2.89 Å (1.0 μB on Co)", "energy_meV_per_magnetic_atom": -10.2}, {"order": "Fe and Co opposed to V (spins opposed in all of the Co–V2 pairs at 2.48 Å, all of the Fe–V2 pairs at 2.48 Å, none of the Co–Fe pairs at 2.85 Å and none at 2.89 Å) (0.5 μB on V, 1.0 μB on Fe and 0.8 μB on Co)", "energy_meV_per_magnetic_atom": 0}, {"order": "Fe opposed to V and Co (spins opposed in none of the Co–V2 pairs at 2.48 Å, all of the Fe–V2 pairs at 2.48 Å, all of the Co–Fe pairs at 2.85 Å and all at 2.89 Å) (0.7 μB on V and 1.0 μB on Fe)", "energy_meV_per_magnetic_atom": 23}]}, "ground_state": {"method": "r²SCAN", "program": "dft", "energy_above_hull_meV_per_atom": 23}, "notes_on_the_results": {"notes": ["By their coarse meshes of k-points, the list's energies can be several meV off.", "Spins are opposed in half of the Co–Fe pairs at 2.85 Å and in none at 2.89 Å. The spins form alternating (110) layers, 2.9 Å apart.", "This is the lowest state found from 42 collinear starts. The list's distances and energies, per Fe or Co atom, are from rougher runs with fewer k-points, on one structure close to the final one. With the two compared states relaxed and with the full k-points, this state lies 99 meV per Fe or Co atom below the state that parallel spins led to. Some spins of a parallel start turned over by themselves, so there is no relaxed parallel state to compare with.", "In its magnetic order, a distortion strains the crystal by up to 1.9%, which is averaged out in the structure that is given."]}}